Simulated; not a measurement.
{"formula": "PdGeSeS2", "space_group": "C2/m", "property": "Seebeck coefficient against doping and temperature", "of": {"carriers": "electrons"}, "method": {"name": "Boltzmann equation at a constant relaxation time, on r²SCAN's bands with spin–orbit coupling and without rVV10", "program": "The DFT code and BoltzTraP2 26.3.1", "known_error": "In our only tests with gaps over 1 eV in r²SCAN, on three oxides and TiCoSb, whose gaps reach 2.2 eV, it fell short of all 14 measured coefficients, typically by a third. Our checks add no k-points between the lines that a note describes, so a value can occasionally be off by several times what they show, above all where many bands cross near an edge, as in a supercell."}, "notes": ["Each mass is that of one parabolic band with as many electrons and the same conductivity or Seebeck coefficient.", "The values without an axis are for grains of all orientations side by side. In so low a symmetry the axes are the conductivity's principal ones, which are found anew at each doping and temperature.", "While one sign of carrier conducts, the coefficient depends on how the relaxation time changes with energy, and not on its length. The second set of values has scattering in proportion to the density of states, which in doped crystals missed measurements by more, nearly always falling short, and sometimes had the wrong sign.", "Doping only moves the Fermi level in the static crystal's bands, which is crude at 10²¹ per cm³. Phonon drag and polarons are left out, and whether the crystal can be so doped or so heated isn't calculated.", "The remaining notes are on the crystal's structure and ground state.", "The gap in r²SCAN+rVV10 is typically 20 to 30% too narrow, by our tests."], "caution": "Some of these results are doubtful; see the notes after them.", "structure": {"cell": {"a": 14.324, "b": 3.502, "c": 9.364, "beta": 107.33}, "sites": [["Pd", "4i", 0.1174, 0, 0.4823], ["Ge", "4i", 0.4152, 0, 0.1904], ["Se", "4i", 0.4118, 0, 0.7071], ["S", "4i", 0.1294, 0, 0.9646], ["S", "4i", 0.3251, 0, 0.3476]], "relaxed_in": "r²SCAN+rVV10", "starting_structure": "a calculated one from the Open Quantum Materials Database"}, "values": {"net_doping_per_cm3": [1e+18, 1e+19, 1e+20, 1e+21], "seebeck_coefficient_microvolt_per_K": {"300 K": [-480, -286, -125, -48], "600 K": [-598, -402, -219, -96], "900 K": [-671, -478, -287, -133]}, "seebeck_coefficient_with_scattering_by_density_of_states_microvolt_per_K": {"300 K": [-418, -225, -62, 3], "600 K": [-512, -315, -131, -14], "900 K": [-574, -380, -189, -40]}, "seebeck_coefficient_by_axis_microvolt_per_K": {"best conducting": {"300 K": [-483, -290, -130, -55], "600 K": [-609, -413, -231, -109], "900 K": [-689, -494, -303, -148]}, "second": {"300 K": [-477, -283, -120, -38], "600 K": [-588, -391, -207, -75], "900 K": [-652, -458, -266, -105]}, "third": {"300 K": [-472, -278, null, null], "600 K": [null, null, null, null], "900 K": [null, null, null, null]}}, "conductivity_over_relaxation_time_1e18_per_ohm_m_s": {"300 K": [0.059, 0.59, 5.4, 35], "600 K": [0.049, 0.49, 4.6, 32], "900 K": [0.04, 0.39, 3.7, 29]}, "conductivity_over_relaxation_time_by_axis_1e18_per_ohm_m_s": {"best conducting": {"300 K": [0.09, 0.89, 8.3, 63], "600 K": [0.078, 0.78, 7.4, 60], "900 K": [0.067, 0.66, 6.5, 54]}, "second": {"300 K": [0.073, 0.72, 6.5, 37], "600 K": [0.057, 0.57, 5.2, 33], "900 K": [0.043, 0.42, 4.0, 27]}, "third": {"300 K": [0.016, 0.15, null, null], "600 K": [null, null, null, null], "900 K": [null, null, null, null]}}, "undoped_seebeck_coefficient_microvolt_per_K": {"600 K": -492, "900 K": -388}, "undoped_seebeck_coefficient_with_scattering_by_density_of_states_microvolt_per_K": {"600 K": -633, "900 K": -454}, "undoped_seebeck_coefficient_by_axis_microvolt_per_K": {"best conducting": {"600 K": -813, "900 K": -608}, "second": {"600 K": -655, "900 K": -513}, "third": {"600 K": null, "900 K": null}}, "undoped_conductivity_over_relaxation_time_1e18_per_ohm_m_s": {"600 K": 3.8e-05, "900 K": 0.0041}, "undoped_conductivity_over_relaxation_time_by_axis_1e18_per_ohm_m_s": {"best conducting": {"600 K": 5.2e-05, "900 K": 0.0061}, "second": {"600 K": 4.1e-05, "900 K": 0.0041}, "third": {"600 K": null, "900 K": null}}, "undoped_carriers_of_each_sign_per_cm3": {"600 K": 550000000000000.0, "900 K": 7.6e+16}, "fermi_level_above_the_conduction_band_bottom_eV": {"300 K": [-0.08, -0.01, 0.07, 0.26], "600 K": [-0.22, -0.1, 0.03, 0.23], "900 K": [-0.4, -0.22, -0.04, 0.2]}, "conductivity_mass_in_electron_masses": {"300 K": [0.47, 0.48, 0.53, 0.81], "600 K": [0.58, 0.58, 0.62, 0.87], "900 K": [0.72, 0.72, 0.75, 0.98]}, "seebeck_mass_in_electron_masses": {"300 K": [0.9, 0.91, 1.0, 1.6], "600 K": [1.1, 1.1, 1.2, 1.7], "900 K": [1.4, 1.4, 1.4, 1.7]}, "highest_power_factor_over_relaxation_time_1e10_W_per_m_K2_s": {"300 K": 9.1, "600 K": 30, "900 K": 51}, "doping_at_that_power_factor_per_cm3": {"300 K": 3e+20, "600 K": 1e+21, "900 K": 9e+20}, "seebeck_coefficient_at_that_power_factor_microvolt_per_K": {"300 K": -83, "600 K": -96, "900 K": -139}, "with_a_coefficient_of_at_least_100_microvolt_per_K": {"highest_power_factor_over_relaxation_time_1e10_W_per_m_K2_s": {"300 K": 8.8, "600 K": 30}, "doping_at_that_power_factor_per_cm3": {"300 K": 2e+20, "600 K": 9e+20}, "seebeck_coefficient_at_that_power_factor_microvolt_per_K": {"300 K": -101, "600 K": -101}}, "gap_of_these_bands_eV": 1.25}, "ground_state": {"method": "r²SCAN+rVV10", "program": "dft", "energy_above_hull_meV_per_atom": 2, "magnetic_order": "none"}, "notes_on_the_results": {"notes": ["The bands have a gap of 1.25 eV, against a gap of 1.27 eV without spin–orbit coupling.", "Within 0.3 eV of their bottom, the conduction bands have minima at a point near k = (0.01, 0.23, −0.5) (2 valleys) and at a point near k = (0.57, 0.24, −0.54) (4 valleys, 0.27 eV higher). Here k is in the reciprocal axes of the conventional cell. Valleys with a barrier of under 15 meV between them count as one. Where two bands cross, the interpolation can make the crossing look like a valley.", "The sums count the calculated bands' states within 1.2 eV of the band edges, with BoltzTraP2's limit on the Fermi function's argument (fd._FD_XMAX) set to 60. For the second set, our script finds the mean squared velocity at each energy in bins of 0.005 meV, on up to eight randomly shifted k-meshes.", "BoltzTraP2 interpolated the bands from 3,360 k-points that symmetry leaves distinct, and misses further points near the edges by about 1 meV. The crystal's lattice planes lie up to 8.9 Å apart, so each k-point near a band edge was put on a line of 16 across the zone, at right angles to those planes. As a check, the sums were repeated with lines of half as many, and with a Fourier series that is smoother from one line to the next, each time with other random shifts. That changes the given tables of Seebeck coefficients and conductivities by 5% or less, with a coefficient's size taken as at least 86 μV/K and at most 500. Any that it changes by over 5%, or doesn't give, is null, as is an axis's coefficient wherever its conductivity is. So is any mass or power factor that rests on one, or itself changes by over 10%, or whose best doping isn't settled.", "The undoped values hang on the gap, and the coefficient above all on the assumption that electrons and holes have the same relaxation time. At 600 and 900 K they hold only for a perfect crystal, since a real one's defects can outnumber so few carriers. At 300 K so few carriers cross the gap that they aren't given.", "The highest power factor is sought among the dopings of 10¹⁷ to 10²¹ per cm³ that give the coefficient the carriers' own sign, and leave the Fermi level within 0.5 eV of the gap. At 600 K it is still rising at one of those limits. At 300 and 600 K its coefficient is under 100 μV/K in size, so the carriers' own conduction of heat would leave a poor thermoelectric."]}, "run_times": {"this_property": ["r²SCAN single point, 2 runs (10 atoms): 11 s (60 k-points) and 23 s (225 k-points) on 4 vCPUs (AMD EPYC).", "r²SCAN single point with band energies (10 atoms, 60 k-points, bands at 104 k-points): 9 s on 16 vCPUs (AMD EPYC).", "r²SCAN single point with band energies, 2 runs (10 atoms, 60 k-points): 13 s (bands at 26 k-points) and 16 s (bands at 32 k-points) on 4 vCPUs (AMD EPYC).", "r²SCAN+SOC single point with band energies, 3 runs (10 atoms, 60 k-points): from 22 s (bands at 71 k-points) to 38 s (bands at 186 k-points) on 16 vCPUs (AMD EPYC), summing to 84 s.", "r²SCAN+SOC single point with band energies, 13 runs (10 atoms, 60 k-points): from 47 s (bands at 237 k-points) to 2.8 min (bands at 238 k-points) on 16 vCPUs (Intel Xeon), summing to 16 min.", "BoltzTraP2, band interpolation and Boltzmann transport, 3 runs (10 atoms, 10 bands): from 42 s (1,688 irreducible k-points) to 2.0 min (3,360 irreducible k-points) on 4 vCPUs (AMD EPYC), summing to 4.2 min.", "BoltzTraP2, band interpolation and search for valleys (10 atoms, 10 bands, 281 irreducible k-points): 5 s on 4 vCPUs (AMD EPYC).", "Together these used 5.2 vCPU-hours."]}}